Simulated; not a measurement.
{"formula": "Sc2NbGe2", "space_group": "P4/mbm", "property": "magnetic ground state among collinear orders", "method": {"name": "r²SCAN", "program": "dft", "known_error": "On metals with no moment on V to Ni or in an f shell in our tests, it told rightly whether a magnet has a net moment or is an antiferromagnet in 4 of 7, gave moments to 7 of 18 that have no magnetic order, and made weak magnets' moments several times too large. Its competing phases and elements may have used any of our builds. Put on one zero, their energies agreed within 0.13 meV per atom in nine of ten, but about one magnetic run in fifty ended in another state."}, "notes": ["The moments are spins alone, and a site's is that within a sphere whose radius is about 0.4 of its atom's shortest bond."], "caution": "Some of these results are doubtful; see the notes after them.", "structure": {"cell": {"a": 7.007, "c": 3.835}, "sites": [["Sc", "4g", 0.1732, 0.6732, 0], ["Nb", "2b", 0, 0, 0.5], ["Ge", "4h", 0.3688, 0.8688, 0.5]], "relaxed_in": "r²SCAN", "starting_structure": "a calculated one from the Alexandria database"}, "values": {"magnetic_order": "antiferromagnetic", "kind_of_order_is_decided_in_this_method": true, "net_moment_μB_per_formula_unit": 0.0, "site_moments_μB": {"Nb": [0.88, -0.88], "Ge": [0.05, -0.05]}, "list_of_orders": [{"order": "the ground state's order (spins opposed in all of the Nb–Nb pairs at 3.80 Å and none at 4.95 Å)", "energy_meV_per_magnetic_atom": -49}, {"order": "spins opposed in all of the Nb–Nb pairs at 3.80 Å and half at 4.95 Å (0.5 μB on Nb)", "energy_meV_per_magnetic_atom": -6.8}, {"order": "spins opposed in all of the Nb–Nb pairs at 3.80 Å and all at 4.95 Å (0.3 μB on Nb)", "energy_meV_per_magnetic_atom": -4.4}, {"order": "no moments", "energy_meV_per_magnetic_atom": 0}]}, "ground_state": {"method": "r²SCAN", "program": "dft", "energy_above_hull_meV_per_atom": 99}, "notes_on_the_results": {"notes": ["By their coarse meshes of k-points, the list's energies can be several meV off.", "Spins are opposed in all of the Nb–Nb pairs at 3.83 Å and in none at 4.95 Å. The spins form alternating (001) layers, 3.8 Å apart. Only some starts reach its moments, and DFT often gives such a metal moments that the real one lacks, so this one's may not be real.", "This is the lowest state found from 11 collinear starts. The list's distances and energies, per Nb, are from rougher runs with fewer k-points, on the structure relaxed from parallel spins. With the two compared states relaxed and with the full k-points, this state lies 60 meV per Nb below the state without moments."]}}